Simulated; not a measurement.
{"property": "binding of a point defect to a dislocation", "host": "SiC", "host_structure": "zinc-blende", "dislocation": "90° Shockley partial", "burgers_vector": "1/6⟨112⟩, 1.78 Å long", "line": "⟨110⟩", "glide_plane": "{111}", "core": "Si core", "form": "glide set, with the double-period reconstruction", "defect": "Mo in place of Si", "series": ["Substitutes for Si, and its vacancy, at the 90° Shockley partial (Si core; double period) in 3C-SiC, by defect", "Mo in place of Si at the dislocations of 3C-SiC, by dislocation"], "definition": "The defect's energy in the perfect crystal less that at its best place found at the core, each over the same cell without it, so that a positive value means attraction. The defect is defined by the atoms added and removed, and may take any shape. The main value has the Fermi level at the middle of each method's own gap, and on each side the charge that HSE06 makes stable there, among those found. The cores' own bands keep their filling.", "cell": "A periodic cell of 576 atoms, 12.3 Å long along the line, has two straight dislocations of opposite sign, joined by a ribbon of intrinsic stacking fault. Each lies 15 Å from the nearest other, and the cell was strained to cancel its mean stress, except along the line. The two cores are chemically unlike. One dislocation takes the defect.", "method": "Plane-wave PAW DFT in our DFT code, at 0 K, with no vibrations or spin–orbit coupling. Every run has a cutoff of 330 eV (the middle of its fade, and below the program's default for many elements) and Gaussian smearing of 0.01 eV. r²SCAN relaxed the structures, at its own lattice. The values in HSE06 and a dielectric-dependent r²SCAN hybrid (15.3% exact exchange, which is 1/ε∞ in r²SCAN) are single points on those. Each supercell's energy follows our DFT code's search for lower electronic states, magnetic ones included. The reference is a perfect supercell of 576 atoms with the same length along the line. Forces are under 0.02 eV/Å, at the k-point (¼, ¼, ¼). Charged cells have Kumagai and Oba's correction, with r²SCAN's static permittivity (a mean of 9.8), and the two cells are aligned by the potential at the atoms farthest from the cores. A charge counts only where our own test finds its carriers bound to the defect, and not spread through the cell or along a core. A carrier that only a hybrid's own relaxation would trap is missed.", "search": "At the core the learned potential PET-MAD made 64 relaxations, from unlike sites and from random leaps. At each charge of the main search another learned potential relaxed 43 starts. DFT relaxed 31 structures: the lowest of those and some sites picked for their strain or bonding, and at other charges its own lowest and some with a bond opened. The perfect crystal was searched likewise, with 4 in DFT.", "known_errors": "This kind of calculation missed its small check against measurements. In Si, r²SCAN binds neutral O 44% and neutral B 90% more strongly than measured, and neutral Au 53% more weakly, though measurements average over sites. A weaker check of sites, mostly against images of nitride alloys, passed with 9 of 10: in eight cases in GaN, AlN and diamond (four from one experiment) r²SCAN puts the solute on the observed side of the core, as its size alone would, and in GaN it picks the dislocation that gathers more Al, but not the one that gathers more Mg. Binding energies in other hosts, and the charge levels, are unchecked. In 15 repeats, a cell with 1.8 times the atoms changed r²SCAN's binding by 0.025 eV (3%) on average, and by up to 0.08 eV (20%) for a charged dopant in GaAs. In 5, a longer line changed it by 0.016 eV (1%) on average. In 29 random cases, two searches from different seeds, one twice as wide and neither with exchanges of atoms, gave main values within 0.05 eV in 25. For a vacancy and an interstitial in SiC they differed by 0.6 and 0.7 eV (19 and 66%). In 6 cases the energy at some charge differed by over 0.1 eV, so the other charges and the levels are less sure. On 67 bindings in 14 semiconductors, r²SCAN in VASP differed by 0.024 eV (2%) on average, and at most by 0.18 eV (43%), for Cu in InP. That leaves out five in which VASP ended in another spin state, and those in which it gave no value. In 58 tests of r²SCAN, PBEsol and RPBE on small cells, these settings gave forces within 0.5% of those at 600 eV with the default cores.", "charge": {"at_the_core": 1, "in_the_perfect_crystal": 1}, "binding_energy_eV": {"r²SCAN": 1.04, "HSE06": 0.96, "dielectric-dependent r²SCAN hybrid": 1.02}, "agreement": "All find attraction. They span 0.08 eV, or 8% of their mean size.", "by_charge": {"+3": {"r²SCAN at the core": "3 C at 1.99–2.03 Å, 1.0 μB, but not stable while the clean core is neutral, so the core itself may hold these carriers", "r²SCAN in the perfect crystal": "not calculated"}, "+2": {"r²SCAN at the core": "4 C at 2.05–2.49 Å, 2.0 μB, but not stable while the clean core is neutral, so the core itself may hold these carriers", "r²SCAN in the perfect crystal": "4 C at 1.95 Å, 0.0 μB"}, "+1": {"r²SCAN at the core": "4 C at 1.99–2.07 Å, 1.0 μB", "r²SCAN in the perfect crystal": "4 C at 1.99 Å, 1.0 μB", "binding_eV": {"r²SCAN": 1.04, "HSE06": 0.96}}, "0": {"r²SCAN at the core": "4 C at 2.04–2.10 Å, 2.0 μB", "r²SCAN in the perfect crystal": "4 C at 2.03 Å, 2.0 μB", "binding_eV": {"r²SCAN": 1.08, "HSE06": 1.07}}, "−1": {"r²SCAN at the core": "4 C at 2.08–2.11 Å, 3.0 μB, but not stable while the clean core is neutral, so the core itself may hold these carriers", "r²SCAN in the perfect crystal": "not calculated"}, "−2": {"r²SCAN at the core": "leaves electrons in a band", "r²SCAN in the perfect crystal": "leaves electrons in a band"}}, "charge_levels": {"about": "Transitions between the charges that count, in eV above the perfect crystal's valence edge, so with no shallow, hydrogen-like ones. HSE06 has only the charges that r²SCAN makes stable, or nearly so, in or near its gap, at the core or in the crystal. The core's are given only within the window in which the clean core stays neutral, as judged by the clean array's bands and by opening a bond to trap two carriers.", "r²SCAN": {"crystal's_gap": 1.72, "in_the_perfect_crystal": {"+2/+1": 0.38, "+1/0": 0.94}, "window": [0.52, 1.72], "at_the_core": {"+1/0": 0.89}, "binding_eV_with_the_Fermi_level_at_the_window's_ends": [1.04, 1.08]}, "HSE06": {"crystal's_gap": 2.23, "in_the_perfect_crystal": {"+2/+1": 0.61, "+1/0": 1.27}, "window": [0.64, 2.23], "at_the_core": {"+1/0": 1.16}, "binding_eV_with_the_Fermi_level_at_the_window's_ends": [0.96, 1.07]}}, "by_place": {"about": "r²SCAN's binding at each unlike place that it relaxed, with the charge 0 there and in the perfect crystal.", "columns": ["x from the core's middle (Å)", "y", "the clean site's volume (% over the crystal's)", "nearest atoms", "binding (eV)"], "rows": [[-0.3, -1.8, 9.2, "4 C at 2.04–2.10 Å", 1.08], [-0.3, -1.8, 7.7, "4 C at 2.04–2.13 Å", 0.94], [2.4, -1.8, 4.7, "4 C at 2.04–2.11 Å", 0.8], [-0.3, 0.6, 11.7, "3 C at 1.89–2.08 Å, with 0 μB, for 2 in the crystal", 0.8], [-0.4, 0.8, 10.9, "3 C at 2.00–2.06 Å", 0.77], [2.4, 0.7, 13.9, "3 C at 1.89–2.04 Å, with 0 μB, for 2 in the crystal", 0.16], [6.8, -7.0, 0.2, "4 C at 2.03–2.04 Å", 0.02, "between the dislocations"], [-1.1, 3.2, -5.2, "4 C at 2.00–2.03 Å", -0.41]]}, "structures_in_r²SCAN": {"about": "Of the main states. Atoms are given in Å from the guest, with z along the line, and at the core y normal to {111}. The crystal's nearest neighbours are 1.89 Å apart. A Löwdin charge depends on its basis, and suits only a comparison of the two places.", "clean_core": {"period_ang": 6.16, "in_6.16_ang_of_line": {"rings_of_3_4_5_or_7_atoms": {"5": 4, "7": 8}, "atoms_without_their_four_usual_neighbours": {"Si bonded to 3 C and 1 Si": 4}}, "shortest_and_longest_bonds_ang": {"Si–C": [1.84, 2.04], "Si–Si": [2.34, 2.34]}, "least_and_greatest_bond_angle_deg": [94, 134]}, "at_the_core": {"ang_from_the_core's_middle": 1.9, "side": "away from the extra half-plane (stretched)", "clean_site's_Voronoi_volume_percent_over_the_crystal's": 9.2, "clean_site's_neighbours": {"C": 4}, "electron's_potential_energy_at_the_clean_site_over_the_far_atoms'_eV": -0.41, "nearest_atoms": "4 C at 1.99–2.07 Å", "ang_off_its_site": 0.04, "host_atoms_that_moved_over_0.3_bonds": 0, "Lowdin_charge_e": 1.1, "moment_added_to_the_cell_muB": 1.0, "guest's_Hirshfeld_moment_muB": 0.78, "charge_correction_eV": 0.1, "atoms": ["Mo 0.00 0.00 0.00", "C -0.58 1.90 -0.15", "C -1.91 -0.69 0.08", "C 1.15 -0.66 -1.54", "C 1.15 -0.68 1.58", "Si 0.46 2.61 1.24", "Si 0.27 0.01 -3.10", "Si 0.27 0.00 3.10", "Si -1.74 -2.61 0.07", "Si 1.04 -2.60 -1.49", "Si -2.80 -0.03 -1.49", "Si 1.05 -2.60 1.58", "Si -2.77 -0.03 1.66", "Si -0.26 2.63 -1.91", "Si 3.02 -0.05 -1.46"]}, "in_the_perfect_crystal": {"nearest_atoms": "4 C at 1.99 Å", "ang_off_its_site": 0.0, "host_atoms_that_moved_over_0.3_bonds": 0, "Lowdin_charge_e": 1.1, "moment_added_to_the_cell_muB": 1.0, "guest's_Hirshfeld_moment_muB": 0.74, "charge_correction_eV": 0.11, "atoms": ["Mo 0.00 0.00 0.00", "C -1.89 -0.64 0.00", "C -0.03 1.99 0.00", "C 0.96 -0.68 -1.61", "C 0.96 -0.68 1.61", "Si -0.01 0.01 3.11", "Si -0.01 0.01 -3.11", "Si 1.81 2.54 0.00", "Si -1.79 -2.55 0.00", "Si 2.72 0.01 1.55", "Si 0.90 -2.57 -1.55", "Si -0.91 2.55 1.57", "Si -2.71 0.01 -1.57", "Si 2.72 0.01 -1.55", "Si 0.90 -2.57 1.55", "Si -2.71 0.01 1.58", "Si -0.91 2.55 -1.58"]}}, "run_times": ["r²SCAN relaxation of the host alone in the dipole's cell, with a search for lower electronic states, in our DFT code (576 atoms): 19 s on one H100.", "a search of a defect's sites and shapes, with the learned potential PET-MAD, 2 runs (576 atoms): 318 to 800 s each on 16 vCPUs (AMD EPYC).", "r²SCAN relaxation of the defect in the dipole's cell, with a search for lower electronic states, in our DFT code, 31 runs (576 atoms): 30 to 149 s each on one H100.", "relaxations with a learned potential, and not DFT, 10 runs (576 atoms): 5 to 14 s each on one shared H100.", "r²SCAN relaxation of the host after the guest has left, in the dipole's cell, with a search for lower electronic states, in our DFT code, 4 runs (576 atoms): 20 to 25 s each on one H100.", "HSE06 single point of the defect in the dipole's cell, with a search for lower electronic states, in our DFT code, 5 runs (576 atoms): 49 to 72 s each on one H100.", "HSE06 single point of the host alone in the dipole's cell, with a search for lower electronic states, in our DFT code (576 atoms): 29 s on one H100.", "r²SCAN relaxation of carriers that the clean core traps, in the dipole's cell, with a search for lower electronic states, in our DFT code, 2 runs (576 atoms): 20 to 21 s each on one H100.", "HSE06 single point of carriers that the clean core traps, in the dipole's cell, with a search for lower electronic states, in our DFT code (576 atoms): 29 s on one H100.", "dielectric-dependent r²SCAN hybrid single point of the defect in the dipole's cell, with a search for lower electronic states, in our DFT code (576 atoms): 62 s on one H100.", "dielectric-dependent r²SCAN hybrid single point of the host alone in the dipole's cell, with a search for lower electronic states, in our DFT code (576 atoms): 43 s on one H100.", "r²SCAN relaxation of the host alone in the perfect supercell, with a search for lower electronic states, in our DFT code (576 atoms): 245 s on 16 vCPUs (AMD EPYC).", "r²SCAN relaxation of the defect in the perfect supercell, with a search for lower electronic states, in our DFT code, 4 runs (576 atoms): 24 to 80 s each on one H100.", "HSE06 single point of the defect in the perfect supercell, with a search for lower electronic states, in our DFT code, 3 runs (576 atoms): 34 to 55 s each on one H100.", "HSE06 single point of the host alone in the perfect supercell, with a search for lower electronic states, in our DFT code (576 atoms): 29 s on one H200.", "dielectric-dependent r²SCAN hybrid single point of the defect in the perfect supercell, with a search for lower electronic states, in our DFT code (576 atoms): 76 s on one H100.", "dielectric-dependent r²SCAN hybrid single point of the host alone in the perfect supercell, with a search for lower electronic states, in our DFT code (576 atoms): 36 s on one H200."]}